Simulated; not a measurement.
{"formula": "YPdSi2", "space_group": "Pnma", "property": "optical response and colour of a metal", "method": {"name": "r²SCAN", "program": "dft", "known_error": "In our tests on 21 metals, its reflectance near 633 nm missed the measured one by 4 percentage points in the median, but by 19 to 28 in copper, TiN and AuAl₂, and in an earlier test by 38 in VN."}, "notes": ["The spectrum is that of independent particles, without local fields or spin–orbit coupling. The free electrons' damping isn't calculated, but taken as 0.1 eV. The transitions between bands are smeared by 0.1 eV, and their lifetimes, which would smooth peaks and dips, are left out.", "A reflectance is a flat surface's at normal incidence, and the colour is that of its mirror reflection in daylight. They and ε are means over polarisations. The film is free-standing and has that mean ε, and the sunlight is AM1.5G. The sphere is far smaller than the wavelength, and a value for a range is a mean over photon energy.", "The lowest plasmon is taken as the first energy at which ε₁ rises through zero with an ε₂ under 2, or under 5 if that zero is sharp. The strongest peak of energy loss can lie far higher. Over 8 eV ε₁ often grazes zero, so the plasmon can be many eV wide, and another zero could have counted. Its energy hasn't been tested against measurement."], "values": {"unscreened_plasma_energy_of_free_electrons_eV": 3.49, "least_unscreened_plasma_energy_over_polarisations_eV": 3.02, "polarisation_of_plasmon_and_onset": "along b", "lowest_plasmon_eV": 16.38, "interband_onset_eV": null, "reflectance_percent": {"450 nm": 46, "550 nm": 51, "633 nm": 53, "650 nm": 53}, "permittivity_at_633_nm": {"ε1": 3.5, "ε2": 22}, "interband_ε2": {"0.5 eV": 25, "0.75 eV": 27, "1 eV": 22, "1.25 eV": 23, "1.5 eV": 23, "2 eV": 21, "3 eV": 14, "5 eV": 8.5}, "colour_CIELAB": {"L*": 77, "a*": 1, "b*": 5, "C*": 5}, "sunlight_absorbed_by_an_opaque_piece_percent": 48, "daylight_through_a_10_nm_film_percent": 24, "width_of_hyperbolic_range_eV": 0.0, "absorption_of_a_small_sphere_in_water_um2_per_um3": {"400 to 700 nm": 14, "700 to 1350 nm": 4.9}, "mean_interband_ε2_from_800_to_2500_nm": 24}, "structure": {"cell": {"a": 7.206, "b": 3.913, "c": 10.024}, "sites": [["Y", "4c", 0.1372, 0.25, 0.1302], ["Pd", "4c", 0.0013, 0.25, 0.6176], ["Si", "4c", 0.1647, 0.25, 0.823], ["Si", "4c", 0.2186, 0.25, 0.4311]], "relaxed_in": "r²SCAN", "starting_structure": "a guess, made by putting other elements into another crystal's structure, and relaxing or resizing it with learned potentials"}, "ground_state": {"method": "r²SCAN", "program": "dft", "energy_above_hull_meV_per_atom": 0, "magnetic_order": "none"}, "notes_on_the_results": {"notes": ["The free electrons' plasma energy is 3.49 eV (3.4 along a, 3.9 along b and 3.0 along c). The plasmon is given for light polarised along b, where the crystal conducts best. That polarisation's ε₁ first rises through zero at 0.64 eV, but with an ε₂ of 27 that is too damped to count as a plasmon. The lowest zero that is sharp, or has little loss, is the plasmon at 16.38 eV.", "For light polarised along b, the ε₂ of the transitions between bands is already over 1 at 0.3 eV, the lowest energy that is looked at, so no onset is given. A clear window, in which it stays under 1 just above the plasmon, is looked for only where the plasmon lies under 5 eV.", "The absorption of a small sphere of it in water has no strong, clear peak between 0.5 and 5 eV, but rises to 57 μm² per μm³ by 5 eV. The sphere's plasmon needs ε₁ near −3.5 and a small ε₂.", "From 3.00 eV to 3.67 eV, ε₁ is negative for one polarisation and positive for another, and that is the widest of several such stretches. But to count as hyperbolic it has to be larger in size than ε₂ in both, and no such range is 0.05 eV wide. Within that stretch it comes nearest at 3.36 eV, where ε is 2.2 + 12i along a, −1.8 + 13i along b and 1.7 + 12i along c."]}, "run_times": {"this_property": ["r²SCAN single point with independent-particle optics (16 atoms, 240 k-points, 120-point k-mesh for the optics, 199 bands, k·p interpolation between the k-points): 56 s on 16 vCPUs (AMD EPYC)."]}}